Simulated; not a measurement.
{"formula": "Ca3AsN", "space_group": "Pnma", "property": "point defect", "of": {"defect": "interstitial Ca"}, "method": {"name": "r²SCAN supercell at one k-point, searched from several starting structures in PBEsol, relaxed in VASP, given its energies by single points in our DFT code, corrected for its size, and set against HSE06's band edges", "program": "VASP 6.6.1 for the supercells' structures, with our DFT code for their energies, our DFT code for the band edges and the permittivity, and pydefect 0.10.1 for the correction", "known_error": "This sort of defect wasn't checked systematically, but donors' levels deeper than 0.1 eV were 0.4 eV from measured ones on average, and anion vacancies' 0.6 eV; formation energies were 0.5 eV off for Schottky and Frenkel pairs, nearly all in halides, and a like calculation of neutral oxygen vacancies was 0.8 eV off. All those tests but the oxygen vacancies' had VASP's energies for the supercells, and not our DFT code's. The cells weren't relaxed again in our DFT code, which would usually change the energies only slightly."}, "notes": ["Charges from +2 to 0 were calculated, in a supercell of 60 atoms whose images lie 9.5 Å apart. There, at one mean-value k-point, away from Γ, VASP relaxed six defect structures with PBEsol, and then, with r²SCAN, the best at each charge that the defect held. A relaxation stops, often at its first step in the second functional, once it is predicted to gain under 4 meV more in the first or 8 meV in the second, and that gain is counted. One that runs out of steps may have up to 50 meV left. The size correction (after Kumagai and Oba) uses a static permittivity of 23 to 26 by axis.", "N₂ is taken as no richer than at 1000 K and 1 bar, and all else is at 0 K.", "Only its likeliest places were calculated, so a lower one may have been missed. Only the nearest neighbours are listed, so longer bonds may be left out.", "The remaining notes are on the crystal's structure and ground state.", "The gap in r²SCAN is typically 20 to 30% too narrow, by our tests."], "caution": "Some of these results are doubtful; see the notes after them.", "structure": {"cell": {"a": 6.699, "b": 9.502, "c": 6.701}, "sites": [["Ca", "4c", 0.0062, 0.25, 0.0396], ["Ca", "8d", 0.2186, 0.0204, 0.7186], ["As", "4c", 0.4834, 0.25, -0.0019], ["N", "4a", 0, 0, 0]], "relaxed_in": "r²SCAN", "starting_structure": "a measured one from the Crystallography Open Database"}, "values": {"host_band_gap_eV": 1.7, "stable_charges": [2, 1, 0], "further_charges_may_be_stable": true, "transition_levels": [{"charges": "+2/+1", "above_valence_band_eV": 1.67, "below_conduction_band_eV": 0.04, "kind": "shallow donor"}, {"charges": "+1/0", "above_valence_band_eV": 1.69, "below_conduction_band_eV": 0.01, "kind": "shallow donor"}], "formation_energy_with_fermi_level_at_valence_band_top_eV": {"+2": 0.54, "+1": 2.21, "0": 3.9}, "formation_energy_with_fermi_level_in_mid_gap_eV": 2.24, "growth_for_these_energies": {"favours_the_defect": "most", "chemical_potentials_from_elements_at_0_K_eV": {"Ca": 0.0}, "in_equilibrium_with": ["elemental Ca"]}, "opposite_growth": {"chemical_potentials_from_elements_at_0_K_eV": {"Ca": -1.34}, "in_equilibrium_with": ["N₂ gas at 1000 K and 1 bar", "solid Ca₃As₂ from our own calculations"], "adds_to_formation_energy_eV": 1.34}}, "ground_state": {"method": "r²SCAN", "program": "our DFT code", "energy_above_hull_meV_per_atom": 0, "magnetic_order": "none"}, "notes_on_the_results": {"notes": ["Aligned by the mean electrostatic potential, HSE06's valence-band top lies 0.32 eV below r²SCAN's, and its conduction-band bottom 0.13 eV above r²SCAN's, whose gap is 1.25 eV with the supercell's settings. Unless it is said below, a deep level stays put while those edges move, so its depth changes by that edge's shift.", "The formation energies and levels are from single points in our DFT code with r²SCAN, at the same k-point, on the structures that VASP relaxed: the perfect cell's and the defect's at a charge of +2. The elements' energies are our DFT code's too, as the chemical potentials are. The structures, the spins, the orbitals that decide which states count and the band masses are VASP's. So are r²SCAN's own gap and band edges above.", "The level (+2/+1) is shallow: no deeper state of its electron was found by a search that began in PBEsol, and a hydrogen-like model with a calculated band mass of 0.41 free-electron masses binds it by roughly 0.037 eV. The level (+1/0) is shallow: no deeper state of its electron was found by a search that began in PBEsol, and a hydrogen-like model with a calculated band mass of 0.41 free-electron masses binds it by under 0.01 eV.", "At a charge of +2, it has 2 N at 2.37 to 2.42 Å, 1 Ca at 2.70 Å and 2 As at 2.81 Å, and one Ca atom has moved 1.1 Å away from it.", "No run was made at a negative charge, since the search stops where PBEsol shows no level of the defect's own for more electrons, so such a state isn't ruled out."]}, "run_times": {"this_property": ["Our DFT code, r²SCAN single point (20 atoms, 24 k-points): 12 s on 4 vCPUs (Intel Xeon).", "Our DFT code, HSE06 single point (20 atoms, 32 k-points): 69 s on 32 vCPUs (Intel Xeon).", "Our DFT code, r²SCAN single point with band energies (20 atoms, 54 k-points, bands at 4 k-points): 23 s on 4 vCPUs (Intel Xeon).", "Our DFT code, r²SCAN DFPT Γ-point phonons, permittivity and Born charges with their ground state (20 atoms, 72 k-points, further k-points of its own for the field's response): 3.4 min on 16 vCPUs (AMD EPYC).", "pydefect, finite-size charge corrections, 5 runs: 2 to 3 s each on 4 vCPUs (AMD EPYC), summing to 12 s.", "Our DFT code, r²SCAN single point, 2 runs (1 k-point): 32 s (61 atoms, charged cell) and 62 s (60 atoms) on 4 vCPUs (Intel Xeon).", "Its runs, timed or not, include those on the perfect crystal, and any on an element, but not those behind its hull of competing phases."]}}